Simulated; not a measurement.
{"formula": "Rb2LiEuBr6", "space_group": "Fm-3m", "property": "orbital make-up of the electronic states", "method": {"name": "r²SCAN+rVV10, with Löwdin's projections of the states", "program": "our DFT code", "known_error": "In our tests on 61 crystals, our DFT code and VASP agreed within 0.05 eV on a centre and 1 point on a share nine times in ten, but another choice of orbitals often changes a share by 10 to 60% of itself, and typically moves a centre by 0.1 eV, or by 0.3 for an early metal's d and 0.7 for a metal's p."}, "notes": ["Our DFT code projects the states on free atoms' orbitals, made orthogonal by Löwdin's method, and our own script averages over energy, so counts and shares are approximate.", "A shell's centre is the mean energy of the middle 80% of its filled states, over all its element's atoms, and its marks are the means around their 10% and 90% points. Its count includes its share of the bonds, so a formally empty shell has one too.", "Energies are from the valence-band top, and states are counted down to −12 eV, or −17 for Rb 4p, Eu 5d and Br 4p. A shell may have gaps between its marks, so its centre is a mean and needn't be a level. Weight in a distant band can pull a mark far out, and the centre too.", "The shares of the highest filled and the lowest empty state are means over any states that are degenerate with them. Those within 0.3 eV can differ, since a flatter band nearby can outweigh that state.", "The rest of the states lies in shells that aren't named, such as most elements' outer s, or in no orbital, as between the atoms. Most metals' empty p shells aren't projected on, so their neighbours' counts and shares take in part of that weight.", "The d shell of Eu is wide enough to take in part of the neighbours' states, so its weight in the filled states can be too high.", "These states are calculated without spin–orbit coupling, which would split Br 4p, Eu 4f and Rb 4p.", "The remaining notes are on the crystal's structure and ground state.", "r²SCAN puts Eu's filled 4f levels too high, which narrows the gap of a compound of divalent Eu or closes it, and its volume can be 5% too small. It also binds trivalent Eu too weakly, by about 0.6 eV for each Eu atom beyond its usual error, in our test against measurement.", "Beside the open 4f shell of trivalent Ce, Eu or Yb, the gap in r²SCAN+rVV10 usually opens at the 4f levels, and was 4 to 8 times too narrow in our tests on five oxides.", "r²SCAN+rVV10 can choose the wrong magnetic order, or give one to a crystal that really has none."], "caution": "The crystal's structure or ground state is in some doubt; see the notes after the results.", "structure": {"cell": {"a": 10.948}, "sites": [["Rb", "8c", 0.25, 0.25, 0.25], ["Li", "4a", 0, 0, 0], ["Eu", "4b", 0.5, 0.5, 0.5], ["Br", "24e", 0.2429, 0, 0]], "relaxed_in": "r²SCAN+rVV10", "starting_structure": "a guess, made by putting other elements into another crystal's structure, and relaxing or resizing it with learned potentials"}, "values": {"filled_shells": {"Rb 4p": {"electrons_per_atom": 6.0, "centre_eV": -9.47, "lower_mark_eV": -9.5, "upper_mark_eV": -9.4}, "Eu 5d": {"electrons_per_atom": 1.9, "centre_eV": null, "lower_mark_eV": null, "upper_mark_eV": -1.1}, "Eu 4f": {"electrons_per_atom": 6.3, "centre_eV": -1.09, "lower_mark_eV": -1.6, "upper_mark_eV": -0.5}, "Br 4p": {"electrons_per_atom": 5.5, "centre_eV": -1.26, "lower_mark_eV": -2.4, "upper_mark_eV": -0.3}}, "shares_within_0.3_eV_of_the_valence_band_top_percent": {"Br 4p": 88, "Eu 4f": 11, "the rest": 1}, "shares_within_0.3_eV_of_the_conduction_band_bottom_percent": {"Eu 4f": 69, "Br 4p": 30, "the rest": 1}, "shares_of_the_highest_filled_state_percent": {"Br 4p": 100}, "shares_of_the_lowest_empty_state_percent": {"Eu 4f": 78, "Br 4p": 20, "the rest": 2}}, "ground_state": {"method": "r²SCAN+rVV10", "program": "our DFT code", "energy_above_hull_meV_per_atom": 38, "magnetic_order": "antiferromagnetic", "kind_of_order_is_decided_in_this_method": false}, "notes_on_the_results": {"notes": ["Part of Eu 5d lies far down, among the s bands, which pull its lower mark down to −13.5 eV, and can pull its centre too, which comes out at −3.66 eV, so neither is given as a value.", "The highest energy at which Rb 4p holds most of the states is −9.43 eV, and the next band begins 6.15 eV above that.", "The remaining notes are on the crystal's structure and ground state.", "Its Eu has a moment of about 6 μB, which marks it as trivalent, or nearly so. The real trivalent ion has no moment in its ground state, since its orbital moment, which is left out here, cancels its spin. r²SCAN+rVV10 also puts its one empty majority-spin 4f level at or just above the Fermi level, which closes any real gap or makes it far too narrow.", "The magnetic order is undecided, since the lowest states are too close to rank with confidence. The spins lie 7.7 Å or more apart and hardly couple, so they would be paramagnetic at all but the lowest temperatures.", "A distortion to a lower symmetry strains the crystal by up to 1.6% and shifts atoms by up to 0.02 Å, which is averaged out in the structure that is given."]}, "run_times": {"this_property": ["Our DFT code, r²SCAN+rVV10 single point with density of states (20 atoms, 5×5×5 k-mesh, 9×9×9 k-mesh for the density of states, spin-polarised): 82 s on 16 vCPUs (Intel Xeon)."]}}